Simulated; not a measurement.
{"formula": "SrCa5Zn4", "space_group": "P4/mmm", "property": "plasma frequency and Fermi velocity", "method": {"name": "r²SCAN", "program": "The DFT code and BoltzTraP2 26.3.1", "known_error": "In our tests on 28 metals, its plasma frequencies missed the measured ones by 13% in the median and were mostly too high, most of all in the magnets Fe and FeSn, at 1.7 and 2.6 times the measured."}, "notes": ["BoltzTraP2 interpolated the bands from 1197 irreducible k-points. The sums over the Fermi surface are at 300 K, without spin–orbit coupling. The plasma frequency is Drude's, unscreened. All electrons are taken to have one mean free path λ, which isn't calculated. Correlations that make electrons heavier are left out."], "values": {"plasma_frequency_eV": 4.42, "rms_fermi_velocity_1e5_m_per_s": 5.36, "resistivity_times_mean_free_path_1e-16_ohm_m2": 15.5, "lowest_plasma_frequency_eV": 3.63, "highest_plasma_frequency_eV": 4.77, "resistivity_times_mean_free_path_along_best_axis_1e-16_ohm_m2": 13.9, "resistivity_times_mean_free_path_along_worst_axis_1e-16_ohm_m2": 20.2}, "structure": {"cell": {"a": 3.715, "c": 20.902}, "sites": [["Sr", "1a", 0, 0, 0], ["Ca", "1d", 0.5, 0.5, 0.5], ["Ca", "2h", 0.5, 0.5, 0.1567], ["Ca", "2h", 0.5, 0.5, 0.3278], ["Zn", "2g", 0, 0, 0.2403], ["Zn", "2g", 0, 0, 0.4141]], "relaxed_in": "r²SCAN", "starting_structure": "a calculated one from the Alexandria database"}, "ground_state": {"method": "r²SCAN", "program": "dft", "energy_above_hull_meV_per_atom": 30, "magnetic_order": "none"}, "notes_on_the_results": {"notes": ["The plasma frequency is 4.77 eV in the ab plane and 3.63 along c, with a root mean square of 4.42. On their own k-mesh, these sums have 0.75 states per eV and atom at the Fermi level.", "The resistivity times λ is 13.9 × 10⁻¹⁶ Ω m² in the ab plane and 20.2 along c, with a harmonic mean of 15.5."]}, "run_times": {"this_property": ["r²SCAN single point with band energies (10 atoms, 162 k-points, bands at 45 k-points): 28 s on 4 vCPUs (AMD EPYC).", "r²SCAN single point with band energies, 8 runs (10 atoms, 162 k-points): from 13 s (bands at 100 k-points) to 42 s (bands at 1,197 k-points) on 16 vCPUs (AMD EPYC), summing to 3.6 min.", "BoltzTraP2, band interpolation and Boltzmann transport, 5 runs (10 atoms, 10 bands): from 9 s (45 irreducible k-points) to 18 s (1,197 irreducible k-points) on 4 vCPUs (AMD EPYC), summing to 64 s.", "Together these used 64 vCPU-minutes."]}}